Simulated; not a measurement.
{"formula": "Tl2Ca3Cl8", "space_group": "C2/m", "property": "effective masses", "method": {"name": "r²SCAN+rVV10 without spin–orbit coupling or phonons, as the bare bands' conductivity masses, averaged over each edge's carriers at 300 K", "program": "The DFT code and BoltzTraP2 26.3.1", "known_error": "Without spin–orbit coupling, masses in compounds of Tl, Pb, Bi, Po or At can be far off, and in our tests on two lead chalcogenides were about four times the measured ones or more."}, "notes": ["A carrier's mass is the harmonic mean over directions.", "The distance to the next band is the least at one k-point, among the states within 0.1 eV of the edge.", "Spin–orbit coupling on its heavy atoms can change the masses markedly.", "Coordinates of k are in the reciprocal axes of the conventional cell.", "The remaining notes are on the crystal's structure and ground state.", "Without spin–orbit coupling, the gap in r²SCAN+rVV10 of a halide of Tl or Pb is typically about 10% too narrow.", "With spin–orbit coupling a gap in r²SCAN+rVV10 is usually too narrow, so it needn't be nearer the real one than the gap without."], "values": {"electron_mass_mₑ": 2.1, "electron_masses_by_direction_mₑ": {"along b": 1.7, "at 4° from c": 1.8, "at 4° from the normal to the bc plane": 3.4}, "electron_density_of_states_mass_mₑ": 2.8, "effective_density_of_conduction_states_at_300_K_per_cm3": 1.2e+20, "conduction_bottom_at": "zone-boundary point k = (1, 0, 0)", "distance_to_the_next_conduction_band_eV": 0.03, "hole_mass_mₑ": 2.6, "hole_masses_by_direction_mₑ": {"at 11° from a": 1.6, "at 11° from the normal to the ab plane": 2.5, "along b": 6.6}, "hole_density_of_states_mass_mₑ": 5.0, "effective_density_of_valence_states_at_300_K_per_cm3": 2.8e+20, "valence_top_at": "near k = (1, 0.29, 0)", "distance_to_the_next_valence_band_eV": 0.03}, "structure": {"cell": {"a": 15.149, "b": 8.149, "c": 7.025, "beta": 108.77}, "sites": [["Tl", "4i", 0.2717, 0, 0.8376], ["Ca", "2a", 0, 0, 0], ["Ca", "4h", 0, 0.2585, 0.5], ["Cl", "4i", 0.1004, 0, 0.4041], ["Cl", "4i", 0.3865, 0, 0.5426], ["Cl", "8j", 0.1045, 0.23, 0.8945]], "relaxed_in": "r²SCAN+rVV10", "starting_structure": "a calculated one from the Alexandria database"}, "ground_state": {"method": "r²SCAN+rVV10", "program": "dft", "energy_above_hull_meV_per_atom": 44, "magnetic_order": "none"}, "run_times": {"this_property": ["r²SCAN+rVV10 single point with band energies, 6 runs (13 atoms, 30 k-points): from 5 s (bands at 23 k-points) to 21 s (bands at 258 k-points) on 16 vCPUs, summing to 81 s.", "BoltzTraP2, band interpolation and Boltzmann transport (13 atoms, 7 bands, 567 irreducible k-points): 18 s on 4 vCPUs (AMD EPYC).", "Together these used 23 vCPU-minutes."]}}